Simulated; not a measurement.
{"material": "amorphous SiO₂/largely crystalline HfO₂ with an oxide layer of 75% In and 25% Ge", "family": "dipole layers between amorphous silica and largely crystalline hafnia", "design": {"dopant": "Ge", "codopant": "In", "share": 75}, "added_cations_1e14_per_cm2": {"Ge": 1.81, "In": 5.44}, "method": "Learned potentials made this structure. NEP89 quenched the two films, and PET-MAD relaxed them, and then, with every mass set to 25 u, melted the middle of the stack at 5000 K, held it at 3200 K for 4.5 ps, cooled it to 1400 K in 9 ps and then to 100 K, and relaxed it. r²SCAN at 500 eV (PAW, Γ point, dipole correction) then relaxed it for up to 12 steps, towards 0.12 eV/Å. Atoms tagged 0 stayed where the potentials put them, and those tagged 2 moved as one body. The undoped stacks' and crystalline oxides' values were calculated beforehand in the DFT code, with the same PAW files. A threshold shift is the vacuum step of a blank, which is the same stack with a layer of HfO₂, less this stack's.", "check_against_measurements": "This method missed its check: for six elements, differences between mean shifts were 0.32 V off, where 0.25 was allowed and predicting no change gives 0.44. That supports a large change's direction, and not its size. The other quantities are unchecked. No measured shift was compared for Ge. No measured shift was compared for In.", "limits": "There is no silicon channel, gate metal or fixed charge, and the layer was put at the interface by hand. The potentials have no explicit long-range electrostatics. PET-MAD's energies favour large dipoles more than r²SCAN's do, so it probably exaggerates differences between layers. The slab's free faces can set its gap. The melt's height is fixed by an assumed volume for each oxide, which the added thickness mostly repeats.", "note": "This is one small glass. Its step scatters from glass to glass by 0.6 to 1.2 V, depending on the layer, so only the mean of many is a prediction. A state's shares are as the DFT code divides it among the atoms, and another division would give other shares.", "zero_of_the_shifts": "The blank only adds HfO₂ to HfO₂, which should shift nothing, yet its vacuum step lies 0.26 ± 0.05 V from that of the stack with no layer, for an unknown cause. So the zero of these shifts is unsure by about that much, and those from the blank were mostly more negative than the measured ones. This layer's mean shift is negative from the blank and positive from the stack with no layer, so the calculation doesn't show which way it moves a threshold.", "threshold_shift_of_all_cells_V": {"mean": -0.143, "standard_error": 0.076, "cells": 127, "mean_from_the_stack_with_no_layer": 0.118}, "r2SCAN": {"vacuum_step_hafnia_less_silica_eV": -2.049, "slab_gap_eV": 3.461, "highest_filled_state_shares": {"O": 0.95, "Si": 0.03, "Hf": 0.0, "Ge": 0.0, "In": 0.02}, "lowest_empty_state_shares": {"O": 0.58, "Si": 0.01, "Hf": 0.08, "Ge": 0.03, "In": 0.29}, "threshold_shift_V": 0.754, "largest_force_left_eV_per_angstrom": 0.072, "dopants": {"Ge": {"effective_coordination_number": 3.97, "oxygen_bond_angstrom": 1.747, "share_of_its_oxygens_on_Si": 0.25, "share_of_its_oxygens_on_Hf": 0.5}, "In": {"effective_coordination_number": 4.35, "oxygen_bond_angstrom": 2.099, "share_of_its_oxygens_on_Si": 0.24, "share_of_its_oxygens_on_Hf": 0.76}}, "Si_O_Si_bridges": 43, "oxygens_on_one_Si": 10, "O_O_bonds": 0}, "structure_from_the_learned_potentials": {"cell_angstrom": [10.5, 10.5, 29.0], "elements": "O O Si O O O O Si O O O Si O O O Si O Si Si O O O O O O O Si O Si Si O O O Si O O Si O Si O Si O O O O Si O O Si O Si O O O O Si O O Si O O Si Si O O Si Si O Si Si O O O O Hf O O O O O O O O O Hf Hf O Hf Hf O O Hf O Hf O O O Hf O Hf Hf O O O O O O Hf Hf O O O Hf Hf O O Hf O Hf O O Hf O O O Hf O O O O Hf Hf O Hf O O O Hf O O O O Hf Hf Ge O O O In In O In Ge O O O O O O O O O In In In", "tags": "100010011000011001001011001001101010111110011001111100111000010011110011221211122212221211122112112121212221221112121211222212211112221121112121111111111111111111111", "positions_angstrom": [[6.359, 9.126, 9.867], [10.329, 9.98, 5.436], [3.38, 1.358, 6.139], [6.757, 5.049, 8.333], [0.783, 9.472, 9.908], [6.169, 8.656, 5.636], [4.841, 9.188, 7.818], [3.604, 9.391, 11.617], [1.687, 8.766, 17.723], [3.032, 5.545, 5.211], [8.821, 7.913, 5.512], [7.364, 7.682, 6.179], [7.902, 3.769, 6.364], [8.138, 7.455, 10.488], [3.373, 1.938, 10.413], [0.332, 0.782, 6.254], [10.494, 8.426, 7.544], [4.279, 2.07, 9.094], [10.331, 9.633, 8.633], [9.469, 2.91, 8.36], [9.032, 3.954, 10.777], [4.723, 3.605, 8.96], [4.977, 5.964, 10.27], [5.48, 0.966, 9.223], [10.488, 4.592, 6.656], [1.016, 7.548, 5.245], [10.184, 3.504, 9.716], [3.54, 8.05, 5.873], [9.413, 3.357, 6.799], [4.694, 6.476, 11.802], [5.805, 8.892, 15.547], [0.295, 0.471, 7.858], [0.563, 2.469, 10.601], [10.304, 8.426, 5.914], [5.938, 6.195, 12.771], [1.853, 0.997, 5.818], [0.617, 9.516, 11.512], [7.571, 8.91, 12.785], [3.611, 1.788, 12.012], [10.279, 2.785, 13.217], [0.616, 1.941, 12.141], [9.912, 2.078, 5.932], [6.963, 6.157, 5.876], [6.517, 3.969, 10.787], [0.733, 4.643, 9.129], [3.625, 4.202, 5.977], [1.872, 6.428, 7.376], [2.084, 9.186, 12.103], [7.694, 8.452, 9.269], [3.734, 9.602, 10.026], [5.758, 4.684, 9.588], [0.06, 0.409, 12.1], [3.558, 1.579, 7.746], [3.666, 2.724, 5.287], [4.577, 2.899, 12.572], [5.103, 9.888, 9.22], [4.219, 0.25, 12.293], [4.324, 0.111, 5.672], [2.386, 6.914, 5.892], [5.187, 4.408, 6.344], [7.48, 7.823, 7.779], [8.544, 7.851, 12.03], [4.714, 9.126, 6.217], [2.556, 3.998, 7.2], [10.058, 8.426, 11.972], [9.842, 6.576, 14.238], [7.745, 3.251, 11.525], [2.14, 1.86, 12.668], [6.7, 4.818, 6.721], [1.29, 4.928, 7.612], [8.783, 6.554, 12.996], [8.793, 9.641, 9.126], [6.44, 5.687, 23.725], [1.19, 8.441, 21.964], [6.45, 4.732, 16.906], [1.182, 5.714, 21.773], [2.416, 4.435, 14.782], [3.054, 4.374, 20.037], [0.216, 0.103, 16.349], [4.694, 8.443, 21.953], [4.693, 0.468, 21.768], [6.441, 0.437, 23.72], [9.518, 7.94, 15.103], [2.938, 5.689, 23.719], [9.943, 9.561, 22.262], [8.188, 1.724, 23.357], [1.586, 5.892, 17.436], [8.189, 6.973, 23.355], [1.208, 8.436, 19.698], [7.237, 3.23, 15.868], [6.863, 6.662, 16.453], [4.69, 1.726, 23.351], [4.689, 3.192, 21.962], [3.388, 2.84, 18.072], [8.308, 4.699, 18.046], [9.94, 8.126, 23.789], [7.579, 7.606, 19.002], [9.62, 3.145, 18.334], [6.438, 8.128, 23.776], [4.531, 5.782, 19.631], [4.69, 6.978, 23.346], [2.452, 0.968, 18.076], [6.438, 2.878, 23.786], [8.577, 0.857, 14.524], [1.186, 3.189, 21.962], [9.937, 5.684, 23.725], [8.196, 8.438, 21.964], [4.543, 0.124, 19.614], [9.935, 4.308, 22.255], [9.937, 2.876, 23.782], [2.599, 6.877, 19.708], [4.686, 4.531, 17.975], [8.354, 5.971, 19.673], [2.937, 4.309, 22.255], [5.147, 10.084, 17.736], [2.943, 8.128, 23.776], [4.8, 0.251, 15.837], [9.943, 0.436, 23.734], [9.11, 9.794, 15.662], [6.433, 5.162, 20.005], [2.938, 2.877, 23.782], [2.943, 9.56, 22.251], [8.196, 0.462, 21.777], [4.691, 5.713, 21.769], [1.254, 3.523, 18.235], [1.188, 1.724, 23.354], [2.944, 0.436, 23.718], [8.697, 1.629, 18.869], [5.347, 4.961, 15.25], [6.351, 9.817, 20.081], [8.896, 2.938, 14.638], [6.44, 4.309, 22.256], [8.187, 3.185, 21.962], [1.187, 6.975, 23.353], [9.939, 4.366, 20.054], [10.071, 9.522, 20.1], [8.187, 5.712, 21.773], [1.269, 5.304, 19.464], [8.014, 9.679, 17.298], [4.544, 2.034, 19.376], [1.186, 0.466, 21.773], [4.72, 7.278, 18.174], [6.447, 9.561, 22.251], [6.412, 8.342, 17.529], [2.546, 5.947, 13.936], [4.299, 2.162, 16.408], [0.935, 6.654, 13.864], [2.909, 9.576, 20.151], [5.729, 7.005, 14.603], [8.277, 10.26, 19.453], [10.368, 6.859, 19.531], [7.17, 0.396, 12.863], [1.819, 10.361, 16.917], [10.02, 2.917, 16.36], [4.472, 8.093, 11.978], [2.962, 10.026, 15.644], [3.292, 5.816, 12.371], [9.635, 5.141, 15.012], [3.507, 7.086, 14.956], [5.849, 1.048, 14.34], [7.559, 3.505, 13.158], [7.722, 1.641, 11.384], [5.59, 3.194, 14.269], [3.003, 7.295, 16.952], [0.876, 4.485, 16.071]]}, "structure_after_r2SCAN": {"cell_angstrom": [10.5, 10.5, 29.0], "elements": "O O Si O O O O Si O O O Si O O O Si O Si Si O O O O O O O Si O Si Si O O O Si O O Si O Si O Si O O O O Si O O Si O Si O O O O Si O O Si O O Si Si O O Si Si O Si Si O O O O Hf O O O O O O O O O Hf Hf O Hf Hf O O Hf O Hf O O O Hf O Hf Hf O O O O O O Hf Hf O O O Hf Hf O O Hf O Hf O O Hf O O O Hf O O O O Hf Hf O Hf O O O Hf O O O O Hf Hf Ge O O O In In O In Ge O O O O O O O O O In In In", "tags": "100010011000011001001011001001101010111110011001111100111000010011110011221211122212221211122112112121212221221112121211222212211112221121112121111111111111111111111", "positions_angstrom": [[6.405, 9.093, 9.88], [10.329, 9.98, 5.436], [3.38, 1.358, 6.139], [6.757, 5.049, 8.333], [0.869, 9.438, 9.838], [6.169, 8.656, 5.636], [4.841, 9.188, 7.818], [3.697, 9.327, 11.632], [2.162, 8.426, 17.536], [3.032, 5.545, 5.211], [8.821, 7.913, 5.512], [7.364, 7.682, 6.179], [7.902, 3.769, 6.364], [8.199, 7.345, 10.434], [3.466, 1.895, 10.429], [0.332, 0.782, 6.254], [10.494, 8.426, 7.544], [4.318, 2.052, 9.079], [10.331, 9.633, 8.633], [9.469, 2.91, 8.36], [9.118, 3.946, 10.78], [4.723, 3.605, 8.96], [5.097, 5.981, 10.182], [5.526, 0.948, 9.184], [10.488, 4.592, 6.656], [1.016, 7.548, 5.245], [10.229, 3.469, 9.693], [3.54, 8.05, 5.873], [9.413, 3.357, 6.799], [4.866, 6.458, 11.718], [6.218, 8.62, 15.424], [0.295, 0.471, 7.858], [0.595, 2.343, 10.481], [10.304, 8.426, 5.914], [6.166, 6.136, 12.591], [1.853, 0.997, 5.818], [0.724, 9.387, 11.434], [7.816, 8.741, 12.762], [3.685, 1.703, 12.024], [10.371, 2.702, 13.049], [0.682, 1.802, 12.008], [9.912, 2.078, 5.932], [6.963, 6.157, 5.876], [6.576, 3.878, 10.751], [0.77, 4.619, 9.134], [3.625, 4.202, 5.977], [1.872, 6.428, 7.376], [2.169, 9.085, 12.074], [7.728, 8.398, 9.274], [3.81, 9.569, 10.049], [5.805, 4.64, 9.577], [0.095, 0.266, 12.02], [3.558, 1.579, 7.746], [3.666, 2.724, 5.287], [4.623, 2.797, 12.661], [5.156, 9.866, 9.216], [4.271, 0.176, 12.331], [4.324, 0.111, 5.672], [2.386, 6.914, 5.892], [5.187, 4.408, 6.344], [7.48, 7.823, 7.779], [8.717, 7.658, 11.957], [4.714, 9.126, 6.217], [2.556, 3.998, 7.2], [10.231, 8.22, 11.843], [10.099, 6.371, 14.13], [7.836, 3.196, 11.486], [2.176, 1.716, 12.594], [6.7, 4.818, 6.721], [1.29, 4.928, 7.612], [8.989, 6.364, 12.927], [8.822, 9.602, 9.192], [6.924, 5.28, 23.538], [1.674, 8.034, 21.777], [6.878, 4.532, 16.833], [1.665, 5.306, 21.586], [2.747, 4.236, 14.617], [3.508, 3.996, 19.874], [0.64, -0.17, 16.264], [5.178, 8.036, 21.766], [5.176, 0.061, 21.58], [6.924, 0.03, 23.533], [9.848, 7.754, 14.978], [3.421, 5.281, 23.532], [10.426, 9.154, 22.075], [8.672, 1.317, 23.17], [1.984, 5.54, 17.292], [8.673, 6.566, 23.168], [1.682, 8.077, 19.502], [7.51, 2.958, 15.853], [7.344, 6.436, 16.3], [5.174, 1.319, 23.164], [5.172, 2.784, 21.775], [3.811, 2.505, 17.915], [8.806, 4.42, 17.871], [10.424, 7.719, 23.602], [8.103, 7.308, 18.828], [10.063, 2.809, 18.165], [6.922, 7.721, 23.589], [4.98, 5.43, 19.466], [5.173, 6.571, 23.159], [2.955, 0.592, 17.937], [6.921, 2.471, 23.599], [8.936, 0.688, 14.438], [1.67, 2.782, 21.774], [10.421, 5.277, 23.538], [8.68, 8.031, 21.777], [4.987, -0.203, 19.422], [10.419, 3.901, 22.068], [10.42, 2.469, 23.595], [3.066, 6.504, 19.51], [5.069, 4.22, 17.807], [8.851, 5.662, 19.491], [3.42, 3.902, 22.068], [5.574, 9.796, 17.552], [3.427, 7.72, 23.589], [5.202, -0.064, 15.637], [10.427, 0.028, 23.546], [9.512, 9.61, 15.522], [6.906, 4.85, 19.756], [3.421, 2.47, 23.594], [3.427, 9.153, 22.064], [8.679, 0.055, 21.59], [5.175, 5.306, 21.582], [1.692, 3.146, 18.073], [1.672, 1.317, 23.166], [3.428, 0.029, 23.531], [9.144, 1.309, 18.742], [5.751, 4.783, 15.191], [6.797, 9.442, 19.874], [9.104, 2.785, 14.543], [6.924, 3.902, 22.069], [8.67, 2.778, 21.775], [1.67, 6.568, 23.166], [10.405, 3.989, 19.892], [10.552, 9.158, 19.918], [8.671, 5.305, 21.586], [1.723, 4.92, 19.301], [8.446, 9.436, 17.157], [5.016, 1.705, 19.186], [1.669, 0.059, 21.586], [5.215, 6.944, 18.04], [6.93, 9.154, 22.064], [6.877, 8.077, 17.405], [2.821, 5.773, 13.812], [4.654, 1.901, 16.182], [1.185, 6.412, 13.736], [3.393, 9.183, 19.974], [6.125, 6.76, 14.482], [8.75, 9.923, 19.302], [10.845, 6.494, 19.392], [7.608, 0.255, 12.72], [2.266, 10.031, 16.748], [10.379, 2.652, 16.17], [4.593, 8.047, 11.991], [3.351, 9.794, 15.417], [3.497, 5.71, 12.23], [9.886, 4.947, 14.93], [3.833, 6.861, 14.829], [6.216, 0.8, 14.176], [7.677, 3.363, 13.135], [7.892, 1.593, 11.266], [5.726, 2.915, 14.324], [3.469, 6.889, 16.85], [1.189, 4.232, 15.877]]}, "run_times": ["melt and quench of 2 cells with the learned potential PET-MAD, 64 runs (165 atoms): 2,403 to 6,592 s each on 4 vCPUs (AMD EPYC, Intel Xeon).", "r²SCAN relaxation, 128 runs (165 atoms): 144 to 1,420 s each on 16 vCPUs (AMD EPYC, Intel Xeon).", "HSE06 single point, 4 runs (165 atoms): 436 to 690 s each on 16 vCPUs (AMD EPYC, Intel Xeon)."]}